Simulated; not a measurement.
{"formula": "CsNbB2O6", "space_group": "Pmn2_1", "property": "relaxed structure and ground state", "method": {"name": "SCAN", "program": "VASP 6.6.1", "in_general": "The crystal is relaxed with density functional theory in VASP, a plane-wave PAW code, using SCAN, a meta-GGA functional, with spin. DFT starts from a learned potential's guess (PET-MAD or PET-OMat) where that lies near the starting structure, and from the starting structure too where the guess goes far. A few collinear magnetic orders are tried wherever a moment survives, and the relaxation keeps the starting symmetry unless such an order lowers it. All this is at 0 K, for perfectly ordered crystals, without zero-point energy, spin–orbit coupling, a Hubbard U or long-range dispersion forces. VASP gives the energies, forces and stresses, and our own optimiser moves the atoms and the cell, with the stress corrected for the finite cutoff."}, "values": {"volume_Å3_per_atom": 14.64, "density_g_per_cm3": 3.89, "formation_energy_eV_per_atom": -2.742, "band_gap_eV": 3.8, "least_direct_gap_eV": 3.99, "magnetic_order": "none"}, "structure": {"cell": {"a": 7.558, "b": 3.992, "c": 9.706}, "sites": [["Cs", "2a", 0, 0.0382, 0], ["Nb", "2a", 0, 0.3703, 0.3927], ["B", "4b", 0.1635, 0.5179, 0.6801], ["O", "2a", 0, 0.5498, 0.745], ["O", "2a", 0, 0.9222, 0.3923], ["O", "4b", 0.1772, 0.4303, 0.5462], ["O", "4b", 0.1916, 0.4168, 0.2571]], "relaxed_in": "SCAN", "starting_structure": "a measured one from the Crystallography Open Database", "before_relaxation": {"space_group": "Pmn2_1", "cell": {"a": 7.527, "b": 3.988, "c": 9.717}, "sites": [["Cs", "2a", 0, 0.073, 0], ["Nb", "2a", 0, 0.3852, 0.3913], ["B", "4b", 0.1633, 0.509, 0.6784], ["O", "2a", 0, 0.535, 0.7453], ["O", "2a", 0, 0.94, 0.3904], ["O", "4b", 0.1782, 0.446, 0.5432], ["O", "4b", 0.1902, 0.437, 0.2677]]}}, "measured": ["Measured at an unlisted temperature: a = 7.527 Å, b = 3.988 Å and c = 9.717 Å (Akella and Keszler, Journal of Solid State Chemistry, 1995; COD 1510644). The relaxed volume is 0.4% larger. In the measured cell, the relaxed fractional coordinates put every atom within 0.14 Å of its measured place."], "notes_on_the_results": {"notes": ["Relaxed CsNbB₂O₆: space group Pmn2_1, 20 atoms in the primitive cell, 14.64 Å³ per atom, 3.89 g/cm³", "Neighbours: Cs has 8 O at 3.11 to 3.26 Å [5 more O at 3.78 to 3.84 Å]. Nb has 6 O at 1.79 to 2.20 Å [NbO₆ octahedron, uneven bonds, angles 83 to 97°]. B has 3 O (2 at 1.35 and 1 at 1.39 Å). O1 has 2 B at 1.39 Å (125° apart) and 2 Cs at 3.15 and 3.21 Å. O2 has 2 Nb at 1.79 and 2.20 Å (180° apart). O3 has 1 B at 1.35 Å, 1 Nb at 2.02 Å (B–O–Nb 134°) and 2 Cs at 3.11 and 3.26 Å. O4 has 1 B at 1.35 Å, 1 Nb at 1.97 Å (B–O–Nb 170°) and 1 Cs at 3.26 Å. The shortest Cs–B distance is 3.56 Å, Cs–Cs 3.99 Å and Nb–Nb 3.99 Å.", "DFT ends in this structure both from the starting structure and from a learned potential's guess.", "Formation energy: −2.742 eV per atom, from bcc Cs (space group Im-3m), bcc Nb (space group Im-3m), α-rhombohedral B (space group R-3m) and O₂ molecules.", "Magnetism: no moments survive from a start with parallel spins.", "Band gap (SCAN): 3.80 eV, indirect, from the zone-boundary point k = (0, 0.5, 0) to Γ. The least direct gap is 3.99 eV, at Γ. Here k is in the reciprocal axes of the conventional cell."]}, "run_times": {"this_calculation": ["VASP, SCAN single point, 3 runs (20 atoms): from 8.3 min (72 k-points) to 12 min (16 k-points, spin-polarised, light settings) on 4 vCPUs (AMD EPYC), summing to 31 min.", "The learned potential PET-OMat, finite-difference Hessian to precondition DFT's relaxation, 2 runs (20 atoms): 9 to 10 s each on 4 vCPUs (AMD EPYC).", "VASP, SCAN relaxation, 2 runs (20 atoms): 25 min (16 k-points, 9 steps) and 26 min (12 k-points, 11 steps) on 4 vCPUs (AMD EPYC).", "VASP, SCAN single point with band energies (20 atoms, 36 k-points, bands at 106 k-points): 6.0 min on 16 vCPUs (AMD EPYC).", "Together these used 7.1 vCPU-hours."]}}